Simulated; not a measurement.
{"formula": "C10H9ClO2", "space_group": "P-1", "property": "relaxed structure and formation energy", "method": {"name": "r²SCAN+rVV10", "program": "dft", "known_error": "On molecular and organic crystals with hydrogen in our tests, none with a Hubbard U, it put 14 formation energies 0.1 eV per atom below their measured enthalpies, and made volumes 5% too small, on average. Its competing phases and elements may have used any of our builds. Put on one zero, their energies agreed within 0.13 meV per atom in nine of ten, but about one magnetic run in fifty ended in another state."}, "notes": ["The hull is built from a list of measured and predicted phases of these elements, in the same method. Most of those were relaxed by a learned potential and then loosely by DFT, which in a few left the potential's cell as it was.", "The formation energy leaves out zero-point energy, which matters with so much hydrogen.", "The cohesive energy is relative to free atoms, and not to free molecules.", "An organic compound can lie far above the hull and still keep, since its bonds change only over high barriers.", "The groups are judged by their atoms' distances, and leave out bonds to metals.", "A label such as C1 counts that element's sites, in the structure's order.", "The formation energy is relative to graphite, H₂ molecules, O₂ molecules and Cl₂ molecules.", "Our list of phases has no other structure of this formula, so none was compared.", "In a crystal of molecules, the gap in r²SCAN+rVV10 was typically 35 to 45% narrower than by G₀W₀ in our tests."], "values": {"formation_energy_eV_per_atom": -0.238, "energy_above_hull_meV_per_atom": 189, "cohesive_energy_eV_per_atom": 5.02, "band_gap_eV": 2.79, "gap_is_direct": false, "least_direct_gap_eV": 2.84, "density_g_per_cm3": 1.53, "volume_Å3_per_atom": 9.7, "magnetic_order": "none", "covalent_groups_of_non_metals_per_formula_unit": {"C10H9ClO2": 1}, "dimensions_of_bonding": 0, "is_polar": false, "nearest_neighbours_Å": {"H–O": 1.01, "C–H": 1.08, "C–O": 1.24, "C–C": 1.35, "C–Cl": 1.74}, "neighbours": {"C1, C2, C4, C5 and C10": "1 H at 1.08 to 1.09 Å and 2 C at 1.35 to 1.45 Å (C–C–C 118 to 128°)", "C3": "2 C at 1.39 Å (122° apart) and 1 Cl at 1.74 Å", "C6": "2 O at 1.24 and 1.32 Å (122° apart) and 1 C at 1.47 Å", "C7 and C8": "3 C at 1.35 to 1.49 Å", "C9": "3 H at 1.09 Å and 1 C at 1.49 Å", "H1, H2, H4, H5, H6, H7, H8 and H9": "1 C at 1.08 to 1.09 Å", "H3": "1 O at 1.01 Å, facing 1 O at 1.57 Å (O–H···O 177°)", "O1": "1 C at 1.24 Å", "O2": "1 H at 1.01 Å and 1 C at 1.32 Å", "Cl": "1 C at 1.74 Å"}, "lowest_mixture_of_other_formulas": [{"formula": "C", "share_of_atoms": 0.409}, {"formula": "(H3O)Cl·2H2O", "space_group": "Cc", "share_of_atoms": 0.25, "formation_energy_eV_per_atom": -1.036, "structure_is_from": "the Materials Project"}, {"formula": "CH4", "space_group": "I-43m", "share_of_atoms": 0.227, "formation_energy_eV_per_atom": -0.258, "structure_is_from": "the Materials Project"}, {"formula": "(H3O)Cl", "space_group": "R3m", "share_of_atoms": 0.114, "formation_energy_eV_per_atom": -0.969, "structure_is_from": "the Materials Project"}], "energy_above_that_mixture_meV_per_atom": 189}, "measured": ["Measured at an unlisted temperature: a = 7.216 Å, b = 8.275 Å, c = 9.176 Å, α = 115.18°, β = 108.02° and γ = 90.05° (Acta Crystallographica E, 2008; COD 2218898). The relaxed volume is 8.4% smaller. In the measured cell, the relaxed fractional coordinates put every atom but H within 0.08 Å of its measured place, and every H within 0.27 Å. A measured place of H is often rough, above all where it was found with X-rays, which hardly see H and put it too near the atom that it is bonded to.", "Measured: volume 10.59 Å³/atom (296 K, diffraction)."], "structure": {"cell": {"a": 7.175, "b": 7.712, "c": 8.919, "alpha": 113.67, "beta": 106.78, "gamma": 91.71}, "sites": [["C", "2i", 0.0186, 0.2609, 0.024], ["C", "2i", 0.0316, 0.6805, 0.7035], ["C", "2i", 0.0911, 0.6765, 0.8644], ["C", "2i", 0.1432, 0.2557, 0.3491], ["C", "2i", 0.1911, 0.1936, 0.0768], ["C", "2i", 0.241, 0.9009, 0.5317], ["C", "2i", 0.2591, 0.193, 0.2408], ["C", "2i", 0.4238, 0.8173, 0.5493], ["C", "2i", 0.4372, 0.6673, 0.3844], ["C", "2i", 0.4449, 0.127, 0.2896], ["H", "2i", 0.0319, 0.7374, 0.1021], ["H", "2i", 0.1222, 0.634, 0.6209], ["H", "2i", 0.1002, 0.0906, 0.6419], ["H", "2i", 0.1865, 0.2508, 0.4738], ["H", "2i", 0.2766, 0.143, -0.0102], ["H", "2i", 0.29, 0.5917, 0.2973], ["H", "2i", 0.485, 0.0265, 0.182], ["H", "2i", 0.5004, 0.7302, 0.3161], ["H", "2i", 0.4722, 0.4362, 0.5929], ["O", "2i", 0.1011, 0.8333, 0.3937], ["O", "2i", 0.234, 0.0497, 0.6697], ["Cl", "2i", 0.3102, 0.595, 0.9267]], "relaxed_in": "r²SCAN+rVV10", "before_relaxation": {"source": "a measured one from the Crystallography Open Database", "space_group": "P-1", "cell": {"a": 7.216, "b": 8.275, "c": 9.176, "alpha": 115.18, "beta": 108.02, "gamma": 90.05}, "sites": [["C", "2i", 0.0197, 0.2621, 0.0314], ["C", "2i", 0.0363, 0.6864, 0.7086], ["C", "2i", 0.0923, 0.6793, 0.8641], ["C", "2i", 0.1362, 0.2492, 0.3427], ["C", "2i", 0.1901, 0.1949, 0.0829], ["C", "2i", 0.2446, 0.9027, 0.5322], ["C", "2i", 0.2536, 0.1904, 0.2398], ["C", "2i", 0.4265, 0.8196, 0.5525], ["C", "2i", 0.432, 0.667, 0.3898], ["C", "2i", 0.4394, 0.1236, 0.2902], ["H", "2i", 0.0187, 0.7323, 0.0727], ["H", "2i", 0.1138, 0.6481, 0.6395], ["H", "2i", 0.123, 0.08, 0.642], ["H", "2i", 0.1748, 0.2449, 0.4474], ["H", "2i", 0.2638, 0.1518, 0.0108], ["H", "2i", 0.3014, 0.6012, 0.3209], ["H", "2i", 0.4677, 0.03, 0.202], ["H", "2i", 0.4805, 0.7149, 0.3276], ["H", "2i", 0.4825, 0.4125, 0.5829], ["O", "2i", 0.1041, 0.8388, 0.3966], ["O", "2i", 0.2398, 0.0461, 0.6669], ["Cl", "2i", 0.3079, 0.5961, 0.926]]}}, "notes_on_the_results": {"notes": ["DFT reaches this structure both by itself and after a learned potential has taken the relaxation's first steps. No distortion of lower symmetry was looked for, except any that an order of spins or orbitals brings, so the crystal may be unstable against one.", "Its volume ends 8% smaller and its cell's b ends 7% shorter than in the measured structure from which it began. The calculation leaves out thermal and zero-point expansion.", "The strongest bonds, judged by their lengths, form separate C₁₀H₉O₂Cl groups, and the shortest contact between those is H–O at 1.57 Å. Between atoms other than H it is O–O at 2.58 Å.", "No moments survive from a start with parallel spins.", "The band gap is indirect, from a point near k = (0.06, 0.23, −0.5) to a point near k = (0.41, 0.24, −0.07). The least direct gap lies at the zone-boundary point k = (0.5, −0.5, 0). Here k is in the reciprocal axes of the conventional cell."]}, "run_times": {"relaxation_and_ground_state": ["The learned potential PET-MAD, first guess at the structure, which DFT may not use (44 atoms): 32 s on 4 vCPUs (AMD EPYC).", "r²SCAN+rVV10 single point, 2 runs (44 atoms, spin-polarised): 10 s (24 k-points) and 16 s (36 k-points) on 16 vCPUs (AMD EPYC).", "r²SCAN+rVV10 relaxation, 5 runs (44 atoms): from 10 s (36 k-points, 2 steps) to 26 s (24 k-points, 14 steps) on 16 vCPUs (AMD EPYC), summing to 85 s.", "r²SCAN+rVV10 single point with band energies, 3 runs (44 atoms, 36 k-points): from 13 s (bands at 45 k-points) to 16 s (bands at 85 k-points) on 16 vCPUs (AMD EPYC), summing to 43 s.", "Together these used 43 vCPU-minutes."]}}